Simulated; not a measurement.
{"fragment": "Al(N(CH3)2)3", "formula": "AlC6H18N3", "face": "Al₃Ta(110)", "about": "Part of a network of reactions for the thermal atomic layer deposition of Al3Ta on itself. The slab was cut from the crystal at rev-vdW-DF2's lattice (a = 3.846, c = 8.550 Å), and is 8.1 Å thick, with its lowest 57% of atoms held and Al outermost. In rev-vdW-DF2 it had the lowest surface energy of 23 endings of 9 low-index faces that aren't polar, each in its smallest cell, at chemical potentials midway between those of the film's equilibria with its two neighbouring solids. In rev-vdW-DF2's tests of this slab with Cl, CO and an adatom, a finer k-mesh than the energies' moved an energy of adsorption by up to 0.01 eV (0.7%), a wider cell (where the site was the same) by 0.01 eV (0.6%), and more held layers by 0.04 eV (2.3%), where the percentages are of those energies' mean size.", "method": "Plane-wave PAW DFT. rev-vdW-DF2 made the structures and vibrations, from starts that learned potentials proposed, and r²SCAN+rVV10, optB88-vdW and RPBE are single points on those structures. optB88-vdW is close kin to rev-vdW-DF2, so their agreement shows little, and RPBE has no dispersion, so it binds large fragments too weakly. A star marks what is adsorbed. Each fragment is alone in its cell on a clean face, where a film that grows is crowded and rough. Energies are electronic, with no zero-point energy unless they say so. The slab is Al88Ta24, with its lowest 64 atoms held, in a cell of 1.86 nm² by 27.5 Å, with a dipole correction. Its k-mesh is 2×2 shifted for structures and 3×3 shifted for energies, which are extrapolated from a Gaussian smearing of 0.2 eV. Each energy had a search for lower electronic states. rev-vdW-DF2's also tested for a magnet, and the other methods have spin only where it found one. Free molecules and solids were relaxed in rev-vdW-DF2 too, in cells and meshes of their own, and each method has one cutoff for them and the slab. Atoms count as bonded within 1.22 times the sum of their covalent radii plus 0.1 Å, and hollows of different stacking aren't told apart. Wavenumbers are with the slab held still, so by the reduced mass the stretch of a bond to one of its atoms is too low, by up to about half where that atom is much the lighter.", "search": "The learned potential PET-MAD relaxed 112 starts, which were made by bringing the free molecule down onto the face, and as that could put its centre on the slab, 72 more that were docked. It then tried 96 changes to the lowest. Another learned potential relaxed 144 more starts. DFT relaxed 3 of the proposed structures.", "known_errors": ["Against 9 binding energies of H, O and small molecules on Ru, Rh and Ir, derived from measurements, the mean absolute error was 0.33 eV (29% of the mean size) in rev-vdW-DF2, 0.49 (43%) in r²SCAN+rVV10, 0.33 (29%) in optB88-vdW and 0.29 (25%) in RPBE. In rev-vdW-DF2, all of them were too strong. RPBE's error is mostly that of NH₃ and two alkanes, which it binds too weakly or not at all. In rev-vdW-DF2, 7 differences between them of over 0.2 eV (0.61 on average) were 25% off, and 100% had the right sign. So rev-vdW-DF2 missed our pass mark (0.2 eV and 25%, with differences under 50% off and 85% right in sign). Trends between faces are barely tested. No measured case had a halogen, a precursor or a large ligand, or was on Mo or a compound.", "In all 26 whole reactions that were checked against tabulated enthalpies (of metal halides, carbonyls and RuO₄), all four methods put the way from the gaseous precursor to the film too far uphill, by a mean 1.6 to 1.9 eV a molecule (47% to 57% of the mean size). Their spread doesn't show this error, and how it's shared among the steps is unknown.", "A random 75 early fragments were searched again, about three times as hard and from another seed. In rev-vdW-DF2 that found a state over 0.1 eV lower (3% of a mean formation energy) in 6 of them, by at most 0.8 eV. The larger ones among them had had about 50 to 65 starts on PET-MAD, where later ones have 112."], "adsorption_energy_eV": {"reaction": "Al(N(CH3)2)3(g) → Al(N(CH3)2)3*", "rev-vdW-DF2": -2.96, "r²SCAN+rVV10": -3.16, "optB88-vdW": -2.99, "RPBE": -1.16, "range": "2.00 eV, 78% of their mean size (0.20 eV without RPBE)", "signs": "agree"}, "formation_energy_eV": {"reaction": "Al(solid) + 6 CH4(g) + 3 NH3(g) → Al(N(CH3)2)3* + 7.5 H2(g)", "rev-vdW-DF2": 2.01, "r²SCAN+rVV10": 2.56, "optB88-vdW": 1.64, "RPBE": 5.3, "range": "3.66 eV, 127% of their mean size (0.92 eV without RPBE)", "signs": "agree"}, "desorption": {"about": "Whole, by detailed balance with an ideal gas, assuming that every collision sticks with no barrier, on 15 sites a nm². It may react sooner. The adsorbate's atoms vibrate harmonically on a rigid slab, with imaginary modes and those under 50 cm⁻¹ raised to that, which understates the entropy of what is loosely bound.", "°C": [200, 300, 400], "rev-vdW-DF2_zero_point_change_on_adsorbing_eV": 0.04, "free_energy_of_adsorption_at_10_Pa_eV": {"rev-vdW-DF2": [-1.38, -1.06, -0.74], "r²SCAN+rVV10": [-1.59, -1.27, -0.95], "optB88-vdW": [-1.41, -1.09, -0.77], "RPBE": [0.42, 0.74, 1.05]}, "log10_rate_constant_per_s": {"rev-vdW-DF2": [-10.9, -5.6, -1.8], "r²SCAN+rVV10": [-13.1, -7.4, -3.4], "optB88-vdW": [-11.2, -5.8, -2.1], "RPBE": [8.2, 10.2, 11.6], "range": [21.3, 17.6, 15.0], "range_without_RPBE": [2.2, 1.8, 1.6]}}, "in_rev-vdW-DF2": {"bonded": "Al to 3 Al and 1 Ta; N to 1 Al (×2)", "bonds_to_the_slab_Å": {"Al1–Ta(s)": [2.88], "Al1–Al(s)": [2.88, 2.89, 3.16], "N6–Al(s)": [2.01], "N15–Al(s)": [2.01]}, "own_bonds_Å": {"Al1–N6": 2.04, "C2–N6": 1.48, "N6–C7": 1.48, "Al1–N15": 2.04, "C11–N15": 1.48, "N15–C16": 1.48, "Al1–N24": 1.84, "C20–N24": 1.44, "N24–C25": 1.45}, "bader_charge_e": -0.8, "bader_charges_e": {"Al1": 1.83, "C2": 0.3, "N6": -1.48, "C7": 0.29, "C11": 0.29, "N15": -1.48, "C16": 0.3, "C20": 0.35, "N24": -1.37, "C25": 0.35}, "work_function_eV": {"clean": 4.01, "with_it": 3.56}, "d_band_centre_of_the_bonded_atoms_when_clean_eV": 0.47, "largest_move_of_a_slab_atom_Å": 0.16, "wavenumbers_cm-1": "57 71 77 89 104 149 153 163 165 200 212 217 218 232 236 251 256 275 279 286 306 337 354 357 383 438 472 479 484 585 876 881 961 1014 1017 1051 1071 1074 1075 1082 1088 1118 1133 1136 1156 1192 1195 1245 1377 1382 1384 1397 1399 1404 1408 1411 1416 1418 1427 1434 1437 1448 1451 1456 1460 1468 2805 2821 2831 2845 2885 2889 2891 2893 2932 2937 2953 2954 2956 2958 2973 2976 2989 3004", "poses_and_their_eV_above_it_on_the_structures_mesh": [["Al to 3 Al and 1 Ta; N to 1 Al (×2)", 0.0], ["Al to 3 Al and 1 Ta; N to 1 Al (×3)", 0.31], ["Al to 2 Al and 1 Ta; N to 1 Al (×2)", 0.32]], "structure_Å": "Al1 0.00 0.00 1.67; C2 -2.87 0.17 2.81; H3 -3.01 1.13 2.29; H4 -3.85 -0.34 2.85; H5 -2.56 0.38 3.85; N6 -1.88 -0.67 2.11; C7 -1.86 -1.98 2.80; H8 -1.07 -2.63 2.39; H9 -1.67 -1.86 3.88; H10 -2.83 -2.50 2.67; C11 1.50 2.25 2.81; H12 1.42 2.02 3.88; H13 2.31 1.63 2.39; H14 1.79 3.31 2.69; N15 0.22 1.98 2.11; C16 -0.82 2.75 2.82; H17 -0.54 3.82 2.87; H18 -1.78 2.68 2.31; H19 -0.95 2.39 3.86; C20 2.19 -1.70 2.79; H21 2.02 -2.70 3.26; H22 2.42 -1.88 1.72; H23 3.10 -1.28 3.26; N24 1.04 -0.84 2.93; C25 0.74 -0.62 4.33; H26 0.51 -1.57 4.86; H27 1.59 -0.15 4.87; H28 -0.13 0.05 4.45; Ta(s) 0.17 -0.13 -1.20; Al(s) -0.05 -2.64 -0.07; Al(s) 0.37 2.43 0.16; Al(s) -2.27 -0.92 0.15"}, "run_times": ["a search for a fragment's poses with the learned potential PET-MAD (140 atoms): 1,957 s on 16 vCPUs (AMD EPYC).", "relaxations with a learned potential, and not DFT (140 atoms): 42 s on one shared H100.", "rev-vdW-DF2 relaxation of a slab, 4 runs (112 to 140 atoms): 74 to 1,327 s each on 16 vCPUs (AMD EPYC, Intel Xeon).", "rev-vdW-DF2 single point on a slab, with a search for lower electronic states, 3 runs (112 to 140 atoms): 42 to 577 s each on 16 vCPUs (AMD EPYC).", "r²SCAN+rVV10 single point on a slab, with a search for lower electronic states, 2 runs (112 to 140 atoms): 257 to 297 s each on 16 vCPUs (AMD EPYC).", "optB88-vdW single point on a slab, with a search for lower electronic states, 2 runs (112 to 140 atoms): 103 to 188 s each on 16 vCPUs (AMD EPYC).", "RPBE single point on a slab, with a search for lower electronic states, 2 runs (112 to 140 atoms): 89 to 159 s each on 16 vCPUs (Intel Xeon).", "rev-vdW-DF2 force constants of an adsorbate by finite differences in the DFT code, 5 runs (140 atoms): 955 to 3,225 s each on 16 vCPUs (AMD EPYC, Intel Xeon)."]}